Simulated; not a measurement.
{"formula": "TaZn2", "space_group": "P6_3/mmc", "property": "optical response and colour of a metal", "method": {"name": "r²SCAN", "program": "dft", "known_error": "In our tests on 21 metals, its reflectance near 633 nm missed the measured one by 4 percentage points in the median, but by 19 to 28 in copper, TiN and AuAl₂, and in an earlier test by 38 in VN."}, "notes": ["The spectrum is that of independent particles, without local fields or spin–orbit coupling. The free electrons' damping isn't calculated, but taken as 0.1 eV. The transitions between bands are smeared by 0.1 eV, and their lifetimes, which would smooth peaks and dips, are left out.", "A reflectance is a flat surface's at normal incidence, and the colour is that of its mirror reflection in daylight. They and ε are means over polarisations. The film is free-standing and has that mean ε, and the sunlight is AM1.5G. The sphere is far smaller than the wavelength, and a value for a range is a mean over photon energy.", "The lowest plasmon is taken as the first energy at which ε₁ rises through zero with an ε₂ under 2, or under 5 if that zero is sharp. The strongest peak of energy loss can lie far higher. Over 8 eV ε₁ often grazes zero, so the plasmon can be many eV wide, and another zero could have counted. Its energy hasn't been tested against measurement."], "structure": {"cell": {"a": 5.01, "c": 8.03}, "sites": [["Ta", "4f", "1/3", "2/3", 0.0679], ["Zn", "2a", 0, 0, 0], ["Zn", "6h", 0.8276, 0.6552, 0.25]], "relaxed_in": "r²SCAN", "starting_structure": "a calculated one from the Materials Project"}, "values": {"unscreened_plasma_energy_of_free_electrons_eV": 2.71, "least_unscreened_plasma_energy_over_polarisations_eV": 2.51, "polarisation_of_plasmon_and_onset": "along c", "lowest_plasmon_eV": 17.75, "interband_onset_eV": null, "reflectance_percent": {"450 nm": 48, "550 nm": 51, "633 nm": 59, "650 nm": 60}, "permittivity_at_633_nm": {"ε1": -4.2, "ε2": 20}, "interband_ε2": {"0.5 eV": 79, "0.75 eV": 45, "1 eV": 39, "1.25 eV": 38, "1.5 eV": 33, "2 eV": 19, "3 eV": 12, "5 eV": 9.3}, "plasmonic_quality_−ε1/ε2_at_633_nm": 0.21, "colour_CIELAB": {"L*": 77, "a*": 5, "b*": 5, "C*": 7}, "sunlight_absorbed_by_an_opaque_piece_percent": 42, "daylight_through_a_10_nm_film_percent": 27, "width_of_hyperbolic_range_eV": 0.0, "absorption_of_a_small_sphere_in_water_um2_per_um3": {"400 to 700 nm": 17, "700 to 1350 nm": 3.8}, "mean_interband_ε2_from_800_to_2500_nm": 44}, "ground_state": {"method": "r²SCAN", "program": "dft", "energy_above_hull_meV_per_atom": 0, "magnetic_order": "none"}, "notes_on_the_results": {"notes": ["The free electrons' plasma energy is 2.71 eV (2.5 across c and 3.1 along c). The plasmon is given for light polarised along c, where the crystal conducts best. That polarisation's ε₁ first rises through zero at 0.23 eV, but with an ε₂ of 121 that is too damped to count as a plasmon. The lowest zero that is sharp, or has little loss, is the plasmon at 17.75 eV.", "Up to 8 eV, the mean ε₂ of the transitions between bands has local peaks of 80 at 0.5 eV and 13 at 6.1 eV. For light polarised along c, the ε₂ of the transitions between bands is already over 1 at 0.3 eV, the lowest energy that is looked at, so no onset is given. A clear window, in which it stays under 1 just above the plasmon, is looked for only where the plasmon lies under 5 eV.", "At 633 nm, depending on the polarisation, it reflects 57% across c and 62% along c, a contrast of 5 points.", "The absorption of a small sphere of it in water has no strong, clear peak between 0.5 and 5 eV, but rises to 47 μm² per μm³ by 5 eV. The sphere's plasmon needs ε₁ near −3.5 and a small ε₂.", "From 0.54 eV to 1.71 eV, ε₁ is negative for one polarisation and positive for another, and that is the widest of several such stretches. But to count as hyperbolic it has to be larger in size than ε₂ in both, and no such range is 0.05 eV wide. Within that stretch it comes nearest at 1.08 eV, where ε is 22 + 36i across c and −22 + 41i along c."]}, "run_times": {"this_property": ["r²SCAN single point with independent-particle optics (12 atoms, 486 k-points, 74 empty bands): 17 min on 4 vCPUs (AMD EPYC)."]}}